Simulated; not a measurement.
{"material": "amorphous Si₅₇H₄₃ at 1.769 g/cm³", "family": "covalent amorphous films", "design": {"base": "Si", "second": "H", "second_percent": 43, "third": null, "third_percent": 0, "fourth": null, "fourth_percent": 0, "packing": 85}, "nominal_atomic_percent": {"H": 43.0, "Si": 57.0}, "method": "Learned potentials (NEPs) cooled 6 melts of about 144 atoms (starting temperature 2100 to 2400 K) at 4.7 to 320 K/ps, at the design's density. Of several coolings of each, the amorphous one of lowest energy was annealed by the learned potential PET-MAD. The amorphous ones were 6 from NEP89. r²SCAN+rVV10 then relaxed each glass's atoms at 0 K. Springs hindered gas molecules from forming while it was hot, and where there is Si they also hinder any O from bonding to C or H. The density is an input. So fast a quench leaves far more dangling bonds than a real film has, and the composition may really crystallise or unmix. VASP then calculated the cells in r²SCAN+rVV10 at one k-point, without spin. A cell counts as relaxed if no force is over 0.15 eV/Å. A learned potential proposes how the ions follow a strain or a field, and directions in which it slides are pinned. That can leave one cell's modulus a fifth too high. The moduli are Voigt's averages, an upper bound. Neighbours are counted within 0.4 Å of the sum of their covalent radii but not across four-membered rings, and their means are over the atoms other than hydrogen. The mean bond length averages each kind of bond's median, and leaves out bonds to hydrogen. The formation energy is from the elements' crystals and molecules, whose runs had their own cutoff and k-meshes, with no correction. The electrons' responses are plain r²SCAN's. The spectrum is of independent electrons on a finer mesh, with the empty bands raised by HSE06's shift. The index is at 633 nm, from ε∞ in a finite field, with that spectrum's dispersion. A defect's absorption can pull a cell's index below √ε∞.", "check_against_measurements": {"summary": "Against measurements on deposited films, at their measured densities, this method's mean error, and its root-mean-square error in a change, were: Young's modulus 15% high and 31% (9 cases, and 4 with no value); index 31% high and 76% (10 cases, and 7 with no value); dielectric constant κ 4% low and 23% (13 cases, and 1 with no value). Over amorphous materials of all sorts, they were 1% high and 2% for 50 bond lengths, and 1% high and 13% for 53 coordination numbers. The index did no better than predicting no change. No formation energy or thermal conductivity was compared.", "properties": {"Young's modulus": {"bar": "missed, with an error in a change of 31%, against a bar of 22% and 143% for predicting no change", "least_change_taken_as_resolved": "37%"}, "dielectric constant κ": {"bar": "missed, with an error in a change of 23%, against a bar of 15% and 40% for predicting no change", "least_change_taken_as_resolved": "27%"}, "mean bond length": {"bar": "missed, with an error in a change of 2.7% among films, against a bar of 2% and 22% for predicting no change", "least_change_taken_as_resolved": "4%"}, "mean coordination number": {"bar": "missed, with an error in a change of 13% (15% among films), against a bar of 10% and 69% for predicting no change", "least_change_taken_as_resolved": "17%"}}, "failed": {"refractive index": "an error in a change of 76%, against a bar of 3.5% and 18% for predicting no change"}}, "density_g_per_cm3": {"mean": 1.769, "standard_error": 0.0, "cells": 6}, "youngs_modulus_gpa": {"mean": 46.652, "standard_error": 2.038, "cells": 6}, "refractive_index": {"mean": 2.922, "standard_error": 0.037, "cells": 3}, "static_dielectric_constant": {"mean": 8.147, "standard_error": 0.205, "cells": 3}, "mean_coordination": {"mean": 3.988, "standard_error": 0.004, "cells": 6}, "mean_bond_length_angstrom": {"mean": 2.343, "standard_error": 0.002, "cells": 6}, "formation_energy_ev_per_atom": {"mean": 0.156, "standard_error": 0.004, "cells": 6}, "pressure_gpa": {"mean": 0.817, "standard_error": 0.119, "cells": 6}, "reuss_lower_bound_on_youngs_modulus_gpa": 43.657, "neighbours": {"H": {"Si": {"number": 1.005, "median_distance_angstrom": 1.491}}, "Si": {"H": {"number": 0.759, "median_distance_angstrom": 1.491}, "Si": {"number": 3.229, "median_distance_angstrom": 2.343}}}, "notes_on_the_results": {"remarks": ["Cell 3 gave no response to a field. Its gap in r²SCAN is under 0.25 eV, which is too narrow for a finite field.", "HSE06's highest filled and lowest empty levels at Γ, which may be a defect's, lie 1.51, 2.15, 0.43, 2.27 eV apart in the cells. It puts the six levels on each side of the gap 0.45 eV further apart, on average, than r²SCAN does.", "The cells' own indices are 2.990, 2.863, 2.910.", "These cells' mean spectrum absorbs at the index's wavelength (α is about 2,000 cm⁻¹), so that figure is the real part."]}, "run_times": ["melt and quenches on learned NEPs in LAMMPS, and an anneal on PET-MAD-S 1.6, 6 runs (144 to 145 atoms): 3,281 to 8,587 s each on 4 vCPUs (AMD EPYC, Intel Xeon).", "r²SCAN+rVV10 relaxation in VASP, 6 runs (144 to 145 atoms): 271 to 1,082 s each on 16 vCPUs (AMD EPYC, Intel Xeon).", "r²SCAN response to a field in VASP, 3 runs (144 atoms): 490 to 1,138 s each on 16 vCPUs (AMD EPYC, Intel Xeon).", "r²SCAN response to a field in VASP (again, by damped steps, as the Born charges had missed their sum rule) (144 atoms): 2,029 s on 16 vCPUs (AMD EPYC).", "r²SCAN+rVV10 force constants in VASP, 3 runs (144 atoms): 538 to 774 s each on 16 vCPUs (AMD EPYC).", "r²SCAN+rVV10 elastic constants in VASP, 6 runs (144 to 145 atoms): 697 to 1,214 s each on 16 vCPUs (AMD EPYC, Intel Xeon).", "HSE06 levels in VASP, 4 runs (144 atoms): 65 to 124 s each on 16 vCPUs (AMD EPYC, Intel Xeon).", "r²SCAN optical spectrum in VASP, 4 runs (144 atoms): 289 to 377 s each on 16 vCPUs (AMD EPYC, Intel Xeon).", "r²SCAN response to a field in VASP, with no result: 76 s on 16 vCPUs (AMD EPYC)."]}